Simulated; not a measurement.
{"formula": "CsRbPtSe2", "space_group": "Imm2", "property": "spin–orbit splittings at the band edges", "method": {"name": "r²SCAN with spin–orbit coupling", "program": "dft", "known_error": "In our tests on 11 semiconductors with no atom heavier than tellurium, r²SCAN's split-off energies were typically 5% under the measured ones (in Carrier and Wei, arXiv:cond-mat/0403409), while its gaps are usually too narrow, and its spin splittings have had only one test against measurement (Sakano et al., arXiv:1205.3005)."}, "notes": ["The bands, and so the gap, were made self-consistent with spin–orbit coupling, with no atom moved.", "Coordinates of k are in the reciprocal axes of the conventional cell.", "The remaining notes are on the crystal's structure and ground state.", "The gap in r²SCAN+rVV10 is typically 20 to 30% too narrow, by our tests."], "structure": {"cell": {"a": 3.804, "b": 7.688, "c": 10.349}, "sites": [["Cs", "2a", 0, 0, 0], ["Rb", "2a", 0, 0, 0.3925], ["Pt", "2b", 0, 0.5, 0.1935], ["Se", "4d", 0, 0.21, 0.6934]], "relaxed_in": "r²SCAN+rVV10", "starting_structure": "a calculated one from the Open Quantum Materials Database"}, "values": {"r²SCAN_gap_without_the_coupling_eV": 1.27, "r²SCAN_gap_with_the_coupling_eV": 1.24, "valence_top_at": "Γ", "conduction_bottom_at": "near k = (0.27, 0.51, 0)", "valence_spin_splitting_meV": 0, "valence_spin_splitting_coefficient_α_eV_Å": 0.08, "conduction_spin_splitting_meV": 9}, "ground_state": {"method": "r²SCAN+rVV10", "program": "dft", "energy_above_hull_meV_per_atom": 8, "magnetic_order": "none"}, "notes_on_the_results": {"notes": ["Without the coupling, neither edge is a threefold level that lies clear of the other bands, so no split-off energy is given.", "Spins at the valence edge: the band's two branches lie within 1 meV of each other. Near Γ they part by 2αk, with a linear coefficient α of 0.08 eV Å along [0 1 0] and next to nothing across it. The spins keep mostly to one axis, along [1 0 0]. Their component along it makes up 97% of their squared length, with each direction of k weighted by its splitting squared. Rashba's pattern makes up 68% of the spins' squared length, with the same weights.", "Spins at the conduction edge: the band's two branches lie 9.3 meV apart. The edge is a valley away from the k-points at which time reversal makes them meet, so it has no linear coefficient."]}, "run_times": {"this_property": ["r²SCAN single point, 2 runs (5 atoms): 6 s (72 k-points) and 30 s (288 k-points) on 4 vCPUs (Intel Xeon).", "r²SCAN single point with band energies, 3 runs (5 atoms, 72 k-points): from 11 s (bands at 15 k-points) to 32 s (bands at 78 k-points) on 4 vCPUs (Intel Xeon), summing to 55 s.", "r²SCAN+SOC single point with band energies (5 atoms, 72 k-points, with a search for the band edges over many further k-points): 9 s on 16 vCPUs (AMD EPYC).", "Together these used 8.5 vCPU-minutes."]}}